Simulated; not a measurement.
{"formula": "ScGa3N4", "space_group": "Cm", "property": "Bader charges", "method": {"name": "r²SCAN, with Bader's analysis of the density", "program": "our DFT code", "known_error": "In our tests on over 100 crystals, our DFT code's and VASP's mean charges of an element differed by 0.01 e in the median, and by about 0.3 e at most, in perchlorates, where our DFT code's match a calculation with all the electrons."}, "notes": ["Sites are numbered by element in the order of the structure's list, and are given only where an element's atoms differ by 0.05 e or more.", "A Bader charge is not an oxidation state: in a salt it's usually smaller, and in an alloy it also counts how the atoms share the space.", "Our own script averages the atoms' charges, and gives any maximum of the density on a bond between two like atoms of a non-metal or metalloid to those atoms.", "The remaining notes are on the crystal's structure and ground state.", "The gap in r²SCAN is typically 20 to 30% too narrow, by our tests."], "values": {"mean_charges_e": {"Sc": 1.88, "Ga": 1.63, "N": -1.69}, "charges_of_unlike_sites_e": {"N1": -1.7, "N2": -1.65, "N3": -1.74, "N4": -1.69}, "mean_basin_volumes_Å3": {"Sc": 9.5, "Ga": 9.7, "N": 14.6}}, "structure": {"cell": {"a": 11.922, "b": 3.263, "c": 5.664, "beta": 118.33}, "sites": [["Sc", "2a", 0, 0, 0], ["Ga", "2a", 0.2433, 0, 0.9038], ["Ga", "2a", 0.4974, 0, 0.4916], ["Ga", "2a", 0.7493, 0, 0.4161], ["N", "2a", 0.057, 0, 0.7067], ["N", "2a", 0.3067, 0, 0.3015], ["N", "2a", 0.5645, 0, 0.242], ["N", "2a", 0.8014, 0, 0.8011]], "relaxed_in": "r²SCAN", "starting_structure": "an ordered model of a disordered alloy, made by putting other elements into a structure from the Materials Project or the Crystallography Open Database and relaxing it with the learned potential PET-OMat"}, "ground_state": {"method": "r²SCAN", "program": "our DFT code", "energy_above_hull_meV_per_atom": 135, "magnetic_order": "none"}, "run_times": {"this_property": ["Our DFT code, r²SCAN single point with Bader charges (8 atoms, 384 k-points): 19 s on 4 vCPUs (AMD EPYC)."]}}